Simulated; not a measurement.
{"formula": "SrHfBi2", "space_group": "R-3m", "property": "electric field gradients and quadrupole couplings", "method": {"name": "r²SCAN+rVV10", "program": "dft", "known_error": "In our tests on 74 crystals, 83 quadrupole couplings of various elements lay typically 10% from the measured ones, and within 25% four times in five, though small ones can be far off."}, "notes": ["The gradients are for atoms at rest. Vzz is the tensor's principal value of largest size. A coupling is the size of eQVzz/h, for the isotope's tabulated quadrupole moment Q (Stone, IAEA, INDC(NDS)-0833, 2021, and for Bi arXiv:2503.19488). The gradients are calculated with harder PAW data than usual, which can change the gradients at elements other than Bi by about a tenth.", "Spin–orbit coupling is left out, which can move the gradients at and beside Hf and Bi. In our tests it moved some heavy elements' by next to nothing, and Bi's in Bi₂Se₃ by over half."], "caution": "Some of these results are doubtful; see the notes after them.", "values": {"sites": {"Sr": {"Vzz_1e21_V_per_m2": -0.06, "asymmetry": 0.0, "isotope": "87Sr", "quadrupole_coupling_size_MHz": 0.469, "highest_NQR_line_MHz": 0.078}, "Hf": {"Vzz_1e21_V_per_m2": -6.18, "asymmetry": 0.0, "isotope": "177Hf", "quadrupole_coupling_size_MHz": 503, "highest_NQR_line_MHz": 108}, "Bi": {"Vzz_1e21_V_per_m2": -7.4, "asymmetry": 0.0, "Vzz_axis": "along c", "isotope": "209Bi", "quadrupole_coupling_size_MHz": 75.5, "highest_NQR_line_MHz": 12.6}}}, "structure": {"cell": {"a": 4.354, "c": 22.96}, "sites": [["Sr", "3a", 0, 0, 0], ["Hf", "3b", 0, 0, 0.5], ["Bi", "6c", 0, 0, 0.2383]], "relaxed_in": "r²SCAN+rVV10", "starting_structure": "a calculated one from the Alexandria database"}, "ground_state": {"method": "r²SCAN+rVV10", "program": "dft", "energy_above_hull_meV_per_atom": 0, "magnetic_order": "none"}, "notes_on_the_results": {"notes": ["By Löwdin's projections, Bi's p orbital along the axis of Vzz holds 1.30 electrons, and the two across it 1.27 each on average. These counts move charge from anions to cations, so they compare only between sites with like neighbours, and to about 0.03 electron. In our tests an imbalance of under 0.2 electron followed the gradient poorly.", "At Sr and Hf, a coarser mesh of k-points may change the gradient by up to a quarter, or by 0.04 × 10²¹ V/m² where it is small.", "The remaining notes are on the crystal's structure and ground state.", "Spin–orbit coupling takes the ground state's density of states at the Fermi level from 0.18 to 0.23 per eV per atom."]}, "run_times": {"this_property": ["r²SCAN+rVV10 single point with electric field gradients, 2 runs (4 atoms, 800 eV cutoff): 28 s (4,000 k-points) and 50 s (8,788 k-points) on 16 vCPUs (AMD EPYC).", "r²SCAN+rVV10 single point (4 atoms, 2,025 k-points): 24 s on 4 vCPUs (AMD EPYC).", "Together these used 22 vCPU-minutes."]}}